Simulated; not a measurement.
{"film": "amorphous In–Zn oxide (In:Zn = 1:5)", "defect": "one H in an oxygen vacancy", "series": "Single H atoms in oxygen vacancies in amorphous In–Zn oxide (In:Zn = 1:5), from site to site", "method": "Plane-wave PAW DFT in our DFT code, at the one k-point (¼, ¼, ¼) and at the film's own fixed lattice. r²SCAN found the structures, with the middle of a smooth cutoff at 330 eV in the searches and then at 540 eV. HSE06, DD-PBE0 and HISS are single points at those structures, at 510 eV. DD-PBE0 has 1/ε∞ = 0.253 of exact exchange, by the film's calculated ε∞, and HISS is a double range-separated hybrid. An even number of electrons was relaxed without spin, and then tested for a lower magnetic state in r²SCAN, but in the hybrids only at saddles with a narrow gap. \"HSE06, relaxed\" is no single point, but has each structure converged again in HSE06. At each charge DFT relaxed starting structures about the site, and for a full shell that stayed there a learned potential proposed more. The lowest form at the site was taken, which needn't be the lowest in the cell. Where hops were searched, it then settled, step by step, into any lower minimum that it reaches with its electrons kept, either over less than 0.2 eV or, if that minimum is no hop away, by a way no higher than its lowest hop. Values are for the settled form unless they say otherwise. Only forms with the H on metal were searched, and a hydroxyl beside trapped electrons may lie lower. Further electrons count as the defect's if a metal within 4.2 Å of the H has a good share of them, so their trap may be a new bond beside it. Some starts at −1 moved metals or an O by 1 to 3 Å to make room for one, and how fast such a form arises is unknown. The learned potential followed up only the first round of those starts, and only where that gave a new or lower form. A formation energy has the Fermi level at the conduction edge, counts O from ½O₂ and H from ½H₂ at rest, and has Kumagai and Oba's correction for a charge's images. A level (q/q′) is the Fermi level at which those charges tie. Levels are counted from the same method's conduction edge in the perfect cell, with its atoms at rest, so a negative one is in the gap and a positive one in the band. That edge is at Γ, from a 2×2×2 mesh. Electrons that spread over more than a quarter of the atoms are the band's, and give no value. Atoms' shares and charges, lengths and harmonic wavenumbers are r²SCAN's. A free energy adds the ideal gas and three modes for each atom that comes or goes, and no other change in the film's vibrations or edges. To see whether the glass itself had relaxed, each full shell's form was undone, with any missing O put back in the best of up to 25 holes. A form one hop away wasn't, and may include such a gain. It's the end of one of the lowest few hops, and others may end lower. In, Ga and Zn count as bonded to O within 2.65, 2.35 and 2.5 Å, and to H within 2.45, 2.2 and 2.25. A bond to O is broken or made if it passes that by 0.15 Å on both sides. Coordinates are in Å from the O, the vacant site, the H or the middle of two H.", "film's_making": "The film is modelled by 6 cubic, periodic and stoichiometric cells of 150 atoms, with no surface and no hydrogen of their own. A learned potential cooled each from a melt, at 30 K/ps from 1,900 to 700 K, at no pressure. Most compositions were cooled more slowly, but those like this one then tend to crystallise. 2 more of this film's cells were dropped for beginning to crystallise. r²SCAN relaxed the cells to zero pressure, though a cube keeps a shear stress of about 1 GPa, and aged them: it put a vacancy (neutral, and +2) or a proton at each O, or a hydride beside each metal atom, relaxed, undid that and relaxed again, and kept any form that was over 0.04 eV lower with no O–O or metal–metal bond. A wider search can still find lower ones. A sputtered or ALD film isn't made so, and its structure may differ.", "known_errors": "At 34 sites r²SCAN's search was repeated with twice the effort and another seed. Of their 60 forms, 49 kept their energy within 0.05 eV. Seven came out lower, by up to 0.4 eV (about 30% of r²SCAN's gap), and four higher, by up to 0.75. Forms in five compositions were relaxed again in cells eight times as large, in r²SCAN at the lower cutoff and with no new search. Some bare vacancies then gave their electrons to the band, and fell by 0.4 to 1.5 eV (30% of r²SCAN's gap or more), so the small cell can hold forms that a film wouldn't. They were all three neutral ones whose filled level lay within 0.3 eV of the conduction edge, three of 13 from there to 0.7, and seven of nine at +1 within 0.6, but none of 13 deeper forms. With electrons kept at the defect, 39 levels moved by 0.05 eV (root mean square; 4% of that gap), and 81 formation energies by 0.06, but 20 others, in which more than five atoms move over 0.5 Å, by 0.18 (15%). At the same structures, 16 r²SCAN levels differed in VASP by 0.04 eV, and 40 formation energies by 0.07 (root mean squares; 3 and 5% of the gap). From each method's conduction edge, 29 levels lay on average 0.57 eV higher in r²SCAN than in the RPA with G₀W₀'s edge, and 0.40 higher in HSE06 (19 and 14% of G₀W₀'s gap). DD-PBE0's and HISS's differed from the RPA's by 2 and 5% of it (root mean squares), though their gaps are 17% wider. Those tests were made before starts that rearrange the film were added at −1. With about twice the starts, that form's energy then stayed within 0.05 eV at 11 of 16 sites, fell at two, by up to 0.7 eV (about half of r²SCAN's gap), and rose at three, by up to 0.5. In cells eight times as large, 20 forms with two electrons trapped beside one H were relaxed again too. Five of the nine whose filled level lay over r²SCAN's conduction edge or within 0.3 eV of it gave them to the band, but none of 11 deeper ones. With their electrons kept, their levels moved by 0.05 eV (root mean square; 3% of r²SCAN's gap). ", "lab_check": "We found no measured thermodynamic level or formation energy of this defect in an amorphous film, so those and their trends with composition are unchecked. In crystalline ZnO, r²SCAN makes H on an O site a shallow donor, as is observed. Five of hydrogen's harmonic wavenumbers in crystalline ZnO and In₂O₃ were 5.3% from measured ones in r²SCAN (root mean square, with the stretches' anharmonicity taken out), which just misses our bar of 5%. This defect's two were 8% low and 5% high. HSE06's gap of amorphous InGaZnO₄ is 21% under measured ones, and DD-PBE0's and HISS's are 8 to 9% over.", "cell": {"atoms": "In12 Zn60 O78", "side_Å": 12.24, "film's_density_g/cm³": 5.92}, "site": "cell 3, site 78 (InZn3), an O that was chosen at random, apart from its cell's others", "that_O_in_the_perfect_film": {"its_metals_(and_how_many_O_each_has)": "Zn at 1.98 Å (4 O), Zn at 2.01 Å (4 O), Zn at 2.01 Å (4 O), In at 2.17 Å (5 O)", "Bader_charge_e": -1.27, "electron's_potential_energy_over_the_mean_at_O_eV": -0.67, "atoms_within_3.5_Å_xyz": "O 0.00 0.00 0.00; Zn 0.03 1.97 0.21; Zn -1.12 -0.50 -1.59; Zn -0.56 -0.60 1.84; In 2.05 -0.48 -0.51; O -0.11 -2.58 1.73; O 1.71 0.25 -2.61; O 1.87 -2.45 -0.98; O 0.23 2.94 -1.45; O 1.98 2.58 0.61; O -0.81 2.64 1.84; O -2.55 -0.54 2.06; O -0.59 -2.03 -2.64; O -3.09 -0.19 -1.45; O -1.06 0.79 -3.16; O 3.05 -0.57 1.48; O 0.44 -0.08 3.44"}, "cell's_gap_eV": {"r²SCAN": 0.87, "HSE06": 1.99, "DD-PBE0": 2.71, "HISS": 2.87, "HSE06, relaxed": 2.01}, "calculated_static_permittivity_in_the_correction": 12.1, "charges": [{"charge": "+1", "starting_structures": "28", "hydrogen_is": "H on metal", "hydrogen": [{"nearest_O_Å": 3.011, "its_metals": "Zn at 1.80 Å (3 O), In at 1.91 Å (4 O)", "Bader_charge_e": -0.45}], "from_the_chosen_site_Å": 0.43, "film's_change": {"furthest_move": "Zn by 1.67 Å", "move_over_0.5_Å": "7 Zn and 2 O", "bonds_broken": "7 Zn–O", "bonds_made": "1 In–O and 6 Zn–O"}, "atoms_within_3.5_Å_xyz": "H 0.00 0.00 0.00; Zn -0.09 1.79 0.17; In 1.56 -0.63 -0.90; Zn -0.92 -1.02 1.88; O 1.82 2.34 0.51; O -1.19 2.27 1.65; O -0.01 2.62 -1.58; O 2.65 -1.07 1.32; O -0.12 -2.75 1.59; O 1.49 -2.65 -1.05; O 1.38 0.05 -2.93; O 0.19 -0.27 3.24; Zn 1.74 -2.82 0.92; O -2.82 -0.66 1.89; Zn -3.45 0.06 0.25", "H's_wavenumbers_cm⁻¹": [1216, 875, 582], "formation_energy_eV": {"r²SCAN": 3.49, "HSE06": 3.52, "DD-PBE0": 3.84, "HISS": 4.02, "HSE06, relaxed": 3.53}, "of_which_the_images'_correction_in_r²SCAN_eV": 0.09, "to_add_for_a_free_energy_eV": {"note": "Those two gases can't be in equilibrium together. In H₂, water sets a far lower potential for O, which wasn't calculated."}}, {"charge": "0", "starting_structures": "9, of which 4 gave electrons to the conduction band", "hydrogen_is": "H on metal", "hydrogen": [{"nearest_O_Å": 2.408, "its_metals": "Zn at 1.69 Å (3 O), Zn at 1.76 Å (4 O)", "Bader_charge_e": -0.45}], "trapped_electrons": {"in_a_bond_whose_level_is_mixed_with_r²SCAN's_highest_valence_state,_or_lies_under_it": "In with 3 O (and gains 0.62 e), Zn with 3 O (and gains 0.15 e)", "closest_of_those_metals": "In–Zn at 2.85 Å, against 3.09 in the perfect film"}, "has_settled_at_another_O_site": {"its_metals_(and_how_many_O_each_has)": "Zn at 1.93 Å (4 O), Zn at 2.02 Å (4 O), In at 2.02 Å (5 O)", "Bader_charge_e": -1.28, "electron's_potential_energy_over_the_mean_at_O_eV": 0.17}, "from_the_chosen_site_Å": 2.7, "film's_change": {"furthest_move": "O by 3.12 Å", "move_over_0.5_Å": "2 O, 1 Zn and 1 In", "bonds_broken": "1 In–O and 2 Zn–O", "bonds_made": "4 Zn–O"}, "trapped_electrons'_Kohn–Sham_level_eV": {"HSE06": -1.8, "DD-PBE0": -2.51, "HISS": -2.54, "HSE06, relaxed": -1.73}, "formation_energy_eV": {"r²SCAN": 4.34, "HSE06": 4.29, "DD-PBE0": 4.3, "HISS": 4.6, "HSE06, relaxed": 4.28}}, {"charge": "−1", "starting_structures": "69, of which 36 gave electrons to the conduction band and 3 went to another place or bonding", "hydrogen_is": "H on metal", "hydrogen": [{"nearest_O_Å": 2.444, "its_metals": "Zn at 1.59 Å (3 O), Zn at 1.89 Å (4 O)", "Bader_charge_e": -0.43}], "trapped_electrons": {"in_a_bond_whose_level_is_mixed_with_r²SCAN's_highest_valence_state,_or_lies_under_it": "In with 3 O (and gains 0.87 e), Zn with 3 O (and gains 0.30 e)", "closest_of_those_metals": "In–Zn at 2.52 Å, against 3.09 in the perfect film"}, "from_the_chosen_site_Å": 1.0, "film's_change": {"furthest_move": "O by 3.44 Å", "move_over_0.5_Å": "3 O, 1 In and 1 Zn", "bonds_broken": "1 In–O and 2 Zn–O", "bonds_made": "1 In–O and 3 Zn–O"}, "atoms_within_3.5_Å_xyz": "H 0.00 0.00 0.00; Zn -0.33 -0.08 -1.55; Zn 0.54 -0.03 1.82; O 2.11 0.90 0.85; O -1.58 -0.06 2.12; Zn -2.68 0.09 0.46; O -2.34 0.25 -1.44; Zn 1.17 2.48 0.33; O 0.78 -2.09 1.85; Zn -0.91 -2.62 1.18; O 0.39 -1.52 -2.65; O -2.37 -1.98 0.12; O -0.20 1.30 -2.99; In 3.28 -0.62 -0.12", "H's_wavenumbers_cm⁻¹": [1710, 676, 385], "trapped_electrons'_Kohn–Sham_level_eV": {"HSE06": -1.4, "DD-PBE0": -2.09, "HISS": -2.01, "HSE06, relaxed": -1.39}, "formation_energy_eV": {"r²SCAN": 4.59, "HSE06": 4.27, "DD-PBE0": 3.96, "HISS": 4.17, "HSE06, relaxed": 4.25}, "of_which_the_images'_correction_in_r²SCAN_eV": 0.08, "to_add_for_a_free_energy_eV": {"note": "Those two gases can't be in equilibrium together. In H₂, water sets a far lower potential for O, which wasn't calculated."}}], "level_(+1/−1)_from_the_conduction_edge_eV": {"r²SCAN": 0.55, "HSE06": 0.37, "DD-PBE0": 0.06, "HISS": 0.08, "HSE06, relaxed": 0.36}, "stable_charge_at_the_conduction_edge,_before_any_hop": {"r²SCAN": "+1", "HSE06": "+1", "DD-PBE0": "+1", "HISS": "+1", "HSE06, relaxed": "+1"}, "those_methods_agree_on_it": true, "formation_energy_of_this_site's_vacancy_with_no_H,_before_any_settling_elsewhere,_by_charge_eV": {"+2": {"r²SCAN": 4.77, "HSE06": 5.05, "DD-PBE0": 5.7, "HISS": 6.05, "HSE06, relaxed": 5.08}, "0": {"r²SCAN": 4.05, "HSE06": 3.82, "DD-PBE0": 3.84, "HISS": 4.15, "HSE06, relaxed": 3.81}}, "energy_of_filling_it_from_H₂,_for_each_H,_with_electrons_at_the_conduction_edge_eV": {"from charge 0 to +1": {"r²SCAN": -0.56, "HSE06": -0.3, "DD-PBE0": 0.01, "HISS": -0.13, "HSE06, relaxed": -0.28}, "from charge +2 to +1": {"r²SCAN": -1.28, "HSE06": -1.53, "DD-PBE0": -1.86, "HISS": -2.03, "HSE06, relaxed": -1.55}}, "notes": ["At charge −1, the film doesn't go back once the defect is undone, but in r²SCAN stays 0.19 eV over where it began."], "note_on_the_runs": "A run of rough relaxations has up to four, with the time of all and the steps of the longest.", "run_times": ["rough r²SCAN relaxations of a search, in our DFT code, 52 runs (150 atoms): 36 to 1,762 s each on 4 vCPUs (AMD EPYC, Intel Xeon).", "relaxations with a learned potential, and not DFT, 2 runs (150 atoms): 5 to 6 s each on one shared H100.", "r²SCAN relaxation and single point, in our DFT code, 6 runs (150 atoms): 151 to 852 s each on 8 vCPUs (AMD EPYC, Intel Xeon).", "single points in HSE06, DD-PBE0, HISS, with the search for lower states, in our DFT code, 4 runs (150 atoms): 37 to 115 s each on one H100.", "HSE06 relaxation and single point, in our DFT code, 4 runs (150 atoms): 20 to 50 s each on one H100.", "r²SCAN force constants by finite differences, in our DFT code, 3 runs (150 atoms): 211 to 393 s each on 8 vCPUs (AMD EPYC, Intel Xeon).", "the molecule O₂ in each method, in our DFT code (2 atoms): 44 s on one H200.", "the molecule H₂ in each method, in our DFT code (2 atoms): 64 s on one H200.", "single points in r²SCAN, HSE06, DD-PBE0, HISS, with the search for lower states, in our DFT code (150 atoms): 119 s on one H100.", "single points in HSE06, with the search for lower states, in our DFT code (150 atoms): 34 s on one H100."]}